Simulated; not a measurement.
{"formula": "Rb2ThI5Cl", "space_group": "I4mm", "property": "electric field gradients and quadrupole couplings", "method": {"name": "r²SCAN+rVV10", "program": "dft", "known_error": "In our tests on 74 crystals, 83 quadrupole couplings of various elements lay typically 10% from the measured ones, and within 25% four times in five, though small ones can be far off."}, "notes": ["The gradients are for atoms at rest. Vzz is the tensor's principal value of largest size. A coupling is the size of eQVzz/h, for the isotope's tabulated quadrupole moment Q (Stone, IAEA, INDC(NDS)-0833, 2021). A site's number counts its element's sites in the structure's order.", "Spin–orbit coupling is left out, which can move the gradients at and beside Th and I. In our tests it moved some heavy elements' by next to nothing, and Bi's in Bi₂Se₃ by over half.", "We haven't compared a gradient at Th with measurement, so the known error doesn't cover it.", "The remaining notes are on the crystal's structure and ground state.", "The gap of a halide in r²SCAN+rVV10 is typically 25 to 35% too narrow, by our tests.", "With spin–orbit coupling a gap in r²SCAN+rVV10 is usually too narrow, so it needn't be nearer the real one than the gap without."], "caution": "Some of these results are doubtful; see the notes after them.", "structure": {"cell": {"a": 8.458, "c": 11.13}, "sites": [["Rb", "4b", 0, 0.5, 0], ["Th", "2a", 0, 0, 0.2438], ["I", "2a", 0, 0, 0.5161], ["I", "8c", 0.2435, 0.2435, 0.7549], ["Cl", "2a", 0, 0, 0.0073]], "relaxed_in": "r²SCAN+rVV10", "starting_structure": "a calculated one from the Alexandria database"}, "values": {"sites": {"Rb": {"Vzz_1e21_V_per_m2": 0.62, "asymmetry": 0.28, "isotope": "87Rb", "quadrupole_coupling_size_MHz": 2.0, "highest_NQR_line_MHz": 1.01}, "Th": {"Vzz_1e21_V_per_m2": -17.3, "asymmetry": 0.0, "isotope": "229Th", "quadrupole_coupling_size_MHz": 1302, "highest_NQR_line_MHz": 391}, "I1": {"Vzz_1e21_V_per_m2": 3.33, "asymmetry": 0.0, "isotope": "127I", "quadrupole_coupling_size_MHz": 55.5, "highest_NQR_line_MHz": 16.6}, "I2": {"Vzz_1e21_V_per_m2": 4.54, "asymmetry": 0.85, "isotope": "127I", "quadrupole_coupling_size_MHz": 75.6, "highest_NQR_line_MHz": 20.5}, "Cl": {"Vzz_1e21_V_per_m2": 0.23, "asymmetry": 0.0, "Vzz_axis": "along c (towards a neighbouring Th)", "isotope": "35Cl", "quadrupole_coupling_size_MHz": 0.455, "highest_NQR_line_MHz": 0.228}}}, "ground_state": {"method": "r²SCAN+rVV10", "program": "dft", "energy_above_hull_meV_per_atom": 42, "magnetic_order": "none"}, "notes_on_the_results": {"notes": ["By Löwdin's projections, Cl's p orbital along the axis of Vzz holds 1.76 electrons, and the two across it 1.84 each on average. These counts move charge from anions to cations, so they compare only between sites with like neighbours, and to about 0.03 electron. In our tests an imbalance of under 0.2 electron followed the gradient poorly.", "Where the asymmetry is near 1, Vzz's sign and axis say little."]}, "run_times": {"this_property": ["r²SCAN+rVV10 single point with electric field gradients (9 atoms, 5×5×5 k-mesh): 43 s on 4 vCPUs (Intel Xeon).", "r²SCAN+rVV10 single point (9 atoms, 5×5×5 k-mesh): 57 s on 4 vCPUs (Intel Xeon).", "Together these used 6.7 vCPU-minutes."]}}